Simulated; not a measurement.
{"formula": "Ca2Au4In3", "space_group": "Cmce", "property": "electric field gradients and quadrupole couplings", "method": {"name": "r²SCAN", "program": "dft", "known_error": "These runs use's own PAW data, which differ from the ground state's."}, "notes": ["The gradients are for atoms at rest. Vzz is the tensor's principal value of largest size. A coupling is the size of eQVzz/h, for the isotope's tabulated quadrupole moment Q (Stone, IAEA, INDC(NDS)-0833, 2021). A site's number counts its element's sites in the structure's order.", "Spin–orbit coupling is left out, which can move the gradients at and beside Au and In. In our tests it moved some heavy elements' by next to nothing, and Bi's in Bi₂Se₃ by over half.", "At Ca, In1 and In2, a coarser mesh of k-points may change the gradient by up to a quarter, or by 0.04 × 10²¹ V/m² where it is small."], "caution": "Some of these results are doubtful; see the notes after them.", "structure": {"cell": {"a": 6.135, "b": 16.891, "c": 7.837}, "sites": [["Ca", "8f", 0, 0.0996, 0.4031], ["Au", "8e", 0.25, 0.4345, 0.25], ["Au", "8f", 0, 0.1685, 0.031], ["In", "4a", 0, 0, 0], ["In", "8e", 0.25, 0.2665, 0.25]], "relaxed_in": "r²SCAN", "starting_structure": "a calculated one from the Alexandria database"}, "values": {"sites": {"Ca": {"Vzz_1e21_V_per_m2": 1.7, "asymmetry": 0.53, "isotope": "43Ca", "quadrupole_coupling_size_MHz": 1.67, "highest_NQR_line_MHz": 0.348}, "Au1": {"Vzz_1e21_V_per_m2": 12.9, "asymmetry": 0.16, "Vzz_axis": "at 86° to its shortest bond (to In)", "isotope": "197Au", "quadrupole_coupling_size_MHz": 171, "highest_NQR_line_MHz": 85.9}, "Au2": {"Vzz_1e21_V_per_m2": 4.03, "asymmetry": 0.76, "Vzz_axis": "along a", "isotope": "197Au", "quadrupole_coupling_size_MHz": 53.2, "highest_NQR_line_MHz": 29.1}, "In1": {"Vzz_1e21_V_per_m2": 5.6, "asymmetry": 0.57, "isotope": "115In", "quadrupole_coupling_size_MHz": 105, "highest_NQR_line_MHz": 17.0}, "In2": {"Vzz_1e21_V_per_m2": -4.89, "asymmetry": 0.59, "isotope": "115In", "quadrupole_coupling_size_MHz": 91.3, "highest_NQR_line_MHz": 14.8}}}, "ground_state": {"method": "r²SCAN", "program": "dft", "energy_above_hull_meV_per_atom": 44, "magnetic_order": "none"}, "notes_on_the_results": {"notes": ["At Au2, a coarser mesh of k-points changes the gradient by 13%.", "By Löwdin's projections in the DFT code, Au1's d orbitals hold 9.69 electrons, and dxy + dx²−y² − (dxz + dyz)/2 − dz² is −0.03, with z along the axis of Vzz; Au2's d orbitals hold 9.65 electrons, and dxy + dx²−y² − (dxz + dyz)/2 − dz² is 0.00, with z along the axis of Vzz. These counts move charge from anions to cations, so they compare only between sites with like neighbours, and to about 0.03 electron. A positive imbalance makes Vzz more positive, but uneven p orbitals, which aren't counted, often outweigh it.", "The gradient at Au1 and Au2 is less sure than the known error says. Those of linear gold(I) were 11 to 38% too small, and those of square-planar gold(III) up to 1.9 mm/s off, most of all where the measured one is near zero."]}, "run_times": {"this_property": ["r²SCAN single point with electric field gradients (18 atoms, 480 k-points): 3.4 min on 4 vCPUs (Intel Xeon).", "r²SCAN single point with electric field gradients on a coarser k-mesh as a check (18 atoms, 216 k-points): 51 s on 4 vCPUs (Intel Xeon).", "r²SCAN single point (18 atoms, 216 k-points): 38 s on 16 vCPUs (Intel Xeon).", "Together these used 27 vCPU-minutes."]}}